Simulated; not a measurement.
{"formula": "La3Ni6Ga2", "space_group": "Im-3m", "property": "optical response and colour of a metal", "method": {"name": "r²SCAN", "program": "dft", "known_error": "In our tests on 21 metals, its reflectance near 633 nm missed the measured one by 4 percentage points in the median, but by 19 to 28 in copper, TiN and AuAl₂, and in an earlier test by 38 in VN."}, "notes": ["The spectrum is that of independent particles, without local fields or spin–orbit coupling. The free electrons' damping isn't calculated, but taken as 0.1 eV. The transitions between bands are smeared by 0.1 eV, and their lifetimes, which would smooth peaks and dips, are left out.", "A reflectance is a flat surface's at normal incidence, and the colour is that of its mirror reflection in daylight. They and ε are means over polarisations. The film is free-standing and has that mean ε, and the sunlight is AM1.5G. The sphere is far smaller than the wavelength, and a value for a range is a mean over photon energy.", "r²SCAN misplaces the f levels of La, so the transitions from or to them are unreliable.", "The lowest plasmon is taken as the first energy at which ε₁ rises through zero with an ε₂ under 2, or under 5 if that zero is sharp. The strongest peak of energy loss can lie far higher. Over 8 eV ε₁ often grazes zero, so the plasmon can be many eV wide, and another zero could have counted. Its energy hasn't been tested against measurement."], "structure": {"cell": {"a": 9.081}, "sites": [["La", "12e", 0.2909, 0, 0], ["Ni", "24h", 0, 0.3364, 0.3364], ["Ga", "8c", 0.25, 0.25, 0.25]], "relaxed_in": "r²SCAN", "starting_structure": "a calculated one from the Alexandria database"}, "values": {"unscreened_plasma_energy_of_free_electrons_eV": 1.84, "lowest_plasmon_eV": 12.96, "interband_onset_eV": null, "reflectance_percent": {"450 nm": 53, "550 nm": 60, "633 nm": 67, "650 nm": 68}, "permittivity_at_633_nm": {"ε1": -12, "ε2": 26}, "interband_ε2": {"0.5 eV": 82, "0.75 eV": 63, "1 eV": 41, "1.25 eV": 33, "1.5 eV": 37, "2 eV": 24, "3 eV": 13, "5 eV": 7.7}, "plasmonic_quality_−ε1/ε2_at_633_nm": 0.46, "colour_CIELAB": {"L*": 82, "a*": 3, "b*": 7, "C*": 8}, "sunlight_absorbed_by_an_opaque_piece_percent": 38, "daylight_through_a_10_nm_film_percent": 23, "absorption_of_a_small_sphere_in_water_um2_per_um3": {"400 to 700 nm": 16, "700 to 1350 nm": 3.7}, "mean_interband_ε2_from_800_to_2500_nm": 48}, "ground_state": {"method": "r²SCAN", "program": "dft", "energy_above_hull_meV_per_atom": 55, "magnetic_order": "none"}, "notes_on_the_results": {"notes": ["The mean ε₁ first rises through zero at 1.02 eV, but with an ε₂ of 40 that is too damped to count as a plasmon. The lowest zero that is sharp, or has little loss, is the plasmon at 12.96 eV.", "The mean ε₂ of the transitions between bands is already over 1 at 0.3 eV, the lowest energy that is looked at, so no onset is given. A clear window, in which it stays under 1 just above the plasmon, is looked for only where the plasmon lies under 5 eV.", "The absorption of a small sphere of it in water has no strong, clear peak between 0.5 and 5 eV, but rises to 70 μm² per μm³ by 5 eV. The sphere's plasmon needs ε₁ near −3.5 and a small ε₂."]}, "run_times": {"this_property": ["r²SCAN single point with independent-particle optics (22 atoms, 6×6×6 k-mesh, 411 bands, k·p interpolation between the k-points): 6.1 min on 4 vCPUs (Intel Xeon)."]}}